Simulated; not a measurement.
{"formula": "Ca3In2As4", "space_group": "Pnnm", "property": "point defect", "of": {"defect": "In vacancy"}, "method": {"name": "r²SCAN+rVV10 supercell at one k-point, searched from several starting structures in PBEsol, corrected for its size, and set against HSE06's band edges", "program": "VASP 6.6.1, with our DFT code for the band edges and the permittivity, and pydefect 0.10.1 for the correction", "known_error": "This sort of defect wasn't checked systematically, but donors' levels deeper than 0.1 eV were 0.4 eV from measured ones on average, and anion vacancies' 0.6 eV, and localised holes were up to 0.8 eV too deep; formation energies were 0.5 eV off for Schottky and Frenkel pairs, nearly all in halides, and a like calculation of neutral oxygen vacancies was 0.8 eV off."}, "notes": ["Charges from +1 to −3 were calculated, in a supercell of 72 atoms whose images lie 10.9 Å apart. There, at one mean-value k-point, away from Γ, VASP relaxed 28 defect structures with PBEsol, and then, with r²SCAN+rVV10, the best at each charge that the defect held. A relaxation stops, often at its first step in the second functional, once it is predicted to gain under 4 meV more in the first or 8 meV in the second, and that gain is counted. One that runs out of steps may have up to 50 meV left. The size correction (after Kumagai and Oba) uses a static permittivity of 16 to 24 by axis.", "At a charge of −1 or above, the vacancy's holes can bond the anions around it in many ways. So further starting structures brought those anions together, or moved one towards the empty site. The most promising new structures, if any, were also relaxed in r²SCAN+rVV10, and count where it finds them clearly lower. A still lower one isn't ruled out."], "caution": "Some of these results are doubtful; see the notes after them.", "structure": {"cell": {"a": 6.606, "b": 16.095, "c": 4.314}, "sites": [["Ca", "2a", 0, 0, 0], ["Ca", "4g", 0.2779, 0.1954, 0], ["In", "4g", 0.14, 0.4117, 0], ["As", "4g", 0.2289, 0.827, 0], ["As", "4g", 0.2576, 0.5708, 0]], "relaxed_in": "r²SCAN+rVV10", "starting_structure": "a calculated one from the Materials Project"}, "values": {"host_band_gap_eV": 0.88, "stable_charges": [1, -1, -2, -3], "further_charges_may_be_stable": true, "transition_levels": [{"charges": "+1/-1", "above_valence_band_eV": 0.23, "below_conduction_band_eV": 0.65}, {"charges": "-1/-2", "above_valence_band_eV": null, "below_conduction_band_eV": null}, {"charges": "-2/-3", "above_valence_band_eV": 0.6, "below_conduction_band_eV": 0.27, "kind": "hole localised at the defect"}], "formation_energy_with_fermi_level_at_valence_band_top_eV": {"+1": 1.74, "-1": 2.19, "-2": 2.48, "-3": 3.08}, "formation_energy_with_fermi_level_in_mid_gap_eV": 1.6, "growth_for_these_energies": {"favours_the_defect": "most", "chemical_potentials_from_elements_at_0_K_eV": {"In": -0.73}, "in_equilibrium_with": ["solid Ca₅In₂As₆ (structure by analogy)", "solid CaAs₃ from the Materials Project"]}, "opposite_growth": {"chemical_potentials_from_elements_at_0_K_eV": {"In": -0.12}, "in_equilibrium_with": ["solid CaIn₂As₂ (structure by analogy)", "solid Ca₃InAs₃ (structure by analogy)"], "adds_to_formation_energy_eV": 0.61}, "unpaired_electrons": {"+1": 0, "-1": 0, "-2": 1, "-3": 0}}, "ground_state": {"method": "r²SCAN+rVV10", "program": "our DFT code", "energy_above_hull_meV_per_atom": 0, "magnetic_order": "none"}, "notes_on_the_results": {"notes": ["Aligned by the mean electrostatic potential, HSE06's valence-band top lies 0.13 eV below r²SCAN+rVV10's, and its conduction-band bottom 0.10 eV above r²SCAN+rVV10's, whose gap is 0.65 eV with the supercell's settings. Unless it is said below, a deep level stays put while those edges move, so its depth changes by that edge's shift.", "The level (+1/−1) is where those two charges cross, but the charge 0 may be stable between them, since its hole might trap itself in so polar a crystal, and no distortion that would trap it was calculated. The charge of +1 may not be stable at all, since the state at a charge of 0 may lie lower. The level (−1/−2) isn't settled, since if the localised hole comes out too deep, it comes out too near the valence band. The crossing (−1/−3) doesn't depend on that, and lies 0.45 eV above the valence-band top. At the level (−2/−3) the hole is localised on a pair of As that were 4.48 Å apart. Its energy is taken from the orbital that it empties, in the distorted cell with that orbital filled, since r²SCAN would spread it out, and moves with the valence-band top from r²SCAN to HSE06. In our tests holes that spread this far over their neighbours came out 0.2 to 0.3 eV too deep in a cell of the usual size.", "At a charge of −3, its 4 nearest As (at first 2.64 to 2.69 Å away) move about 0.15 Å outwards. At a charge of −1, its 4 nearest As (at first 2.64 to 2.69 Å away) move by up to 0.1 Å outwards and 0.6 Å inwards, and two As have formed a bond of 2.61 Å. At a charge of +1, one As atom nearby moves 2.6 Å, into the empty site, and then has 3 As at 2.46 to 2.59 Å. At a charge of −2 the defect has the localised hole. It is shared by two As, which close from 4.48 to 4.19 Å and hold 36% and 16% of its orbital.", "The following capture's numbers are only for information, and aren't settled, since the carrier is loosely trapped, and in GaN such a one's emission came out 0.8 eV too low. At a charge of −2 the defect can capture an electron from the conduction-band bottom, which frees 0.27 eV. The atoms then move, by 3.5 amu^½ Å in mass-weighted distance, and give 0.23 eV to phonons, so the emission peaks at 0.04 eV. Of that relaxation, 0.07 eV is the correction for the cell's size, mostly for the ions' polarisation beyond it. The motion and its forces are only those within the cell. By the forces that set off that motion, the phonons' mean energy is 20 meV, and so the Huang–Rhys factor is 11. That makes the band 0.16 eV wide at half its height in the cold, and 0.26 eV at 300 K. The two states' parabolas cross 0.00 eV up, which is the classical barrier to capture without light. Any error in HSE06's gap passes into these energies.", "These further numbers aren't settled. By r²SCAN+rVV10's own states, at +1, 0, −1, −2 and −3, without the trapped one, (0/−1) lies 0.10 eV inside the valence band.", "These numbers aren't settled, and are only for information. Counted from the valence-band top, the runs put the level (−1/−2) at 0.29 eV.", "The charge −2 is stable by only 0.16 eV, which is within this method's error, so it may not be stable at all. At a charge of +1 it has in effect become As on In's site beside a vacancy of As. No barrier to that change was calculated, so a plain vacancy may persist, with other levels. Only the nearest neighbours are listed, so longer bonds may be left out.", "The remaining notes are on the crystal's structure and ground state.", "Learned potentials relaxed some other structures of this formula and put them higher, and DFT didn't calculate them, so one may still be lower.", "At its size, the gap in r²SCAN+rVV10 is typically 20 to 40% too narrow, by our tests, and can be under half the real one."]}, "run_times": {"this_property": ["Our DFT code, r²SCAN single point, 2 runs (18 atoms): 15 s (24 k-points) and 22 s (84 k-points) on 4 vCPUs (AMD EPYC).", "Our DFT code, r²SCAN single point with band energies (18 atoms, 48 k-points, bands at 90 k-points): 24 s on 16 vCPUs (AMD EPYC).", "Our DFT code, r²SCAN single point with band energies (18 atoms, 48 k-points, bands at 4 k-points): 20 s on 4 vCPUs (AMD EPYC).", "Our DFT code, HSE06 single point with band energies (18 atoms, 32 k-points, bands at 1 k-point): 1.9 min on 32 vCPUs (Intel Xeon).", "Our DFT code, r²SCAN single point with band energies (18 atoms, 64 k-points, bands at 4 k-points): 21 s on 4 vCPUs (AMD EPYC).", "Our DFT code, r²SCAN DFPT Γ-point phonons, permittivity and Born charges with their ground state (18 atoms, 84 k-points, further k-points of its own for the field's response): 8.8 min on 16 vCPUs (Intel Xeon).", "pydefect, finite-size charge corrections, 35 runs: 1 to 4 s each on 4 vCPUs, summing to 50 s.", "Its runs, timed or not, include those on the perfect crystal, and any on an element, but not those behind its hull of competing phases."]}}